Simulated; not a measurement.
{"formula": "Mg2TeS4", "space_group": "Fdd2", "property": "electric field gradients and quadrupole couplings", "method": {"name": "r²SCAN", "program": "dft", "known_error": "In our tests on 74 crystals, 83 quadrupole couplings of various elements lay typically 10% from the measured ones, and within 25% four times in five, though small ones can be far off."}, "notes": ["The gradients are for atoms at rest. Vzz is the tensor's principal value of largest size. A coupling is the size of eQVzz/h, for the isotope's tabulated quadrupole moment Q (Stone, IAEA, INDC(NDS)-0833, 2021). A site's number counts its element's sites in the structure's order.", "Spin–orbit coupling is left out, which can move the gradients at and beside Te. In our tests it moved some heavy elements' by next to nothing, and Bi's in Bi₂Se₃ by over half.", "The remaining notes are on the crystal's structure and ground state.", "The gap in r²SCAN is typically 20 to 30% too narrow, by our tests.", "With spin–orbit coupling a gap in r²SCAN is usually too narrow, so it needn't be nearer the real one than the gap without."], "caution": "Some of these results are doubtful; see the notes after them.", "values": {"sites": {"Mg": {"Vzz_1e21_V_per_m2": 0.64, "asymmetry": 0.67, "Vzz_axis": "at 35° to its shortest bond (to S)", "isotope": "25Mg", "quadrupole_coupling_size_MHz": 3.06, "highest_NQR_line_MHz": 0.855}, "Te": {"Vzz_1e21_V_per_m2": -9.55, "asymmetry": 0.87}, "S1": {"Vzz_1e21_V_per_m2": 15.4, "asymmetry": 0.26, "isotope": "33S", "quadrupole_coupling_size_MHz": 25.8, "highest_NQR_line_MHz": 13.1}, "S2": {"Vzz_1e21_V_per_m2": 9.42, "asymmetry": 0.14, "isotope": "33S", "quadrupole_coupling_size_MHz": 15.8, "highest_NQR_line_MHz": 7.93}}}, "structure": {"cell": {"a": 12.278, "b": 13.174, "c": 7.473}, "sites": [["Mg", "16b", 0.026, 0.245, 0], ["Te", "8a", 0, 0, 0.2184], ["S", "16b", 0.1126, 0.3324, 0.2686], ["S", "16b", 0.122, 0.3379, 0.7459]], "relaxed_in": "r²SCAN", "starting_structure": "a calculated one from the Alexandria database"}, "ground_state": {"method": "r²SCAN", "program": "dft", "energy_above_hull_meV_per_atom": 92, "magnetic_order": "none"}, "notes_on_the_results": {"notes": ["Where the asymmetry is near 1, Vzz's sign and axis say little."]}, "run_times": {"this_property": ["r²SCAN single point with electric field gradients (14 atoms, 135 k-points): 22 s on 4 vCPUs (AMD EPYC)."]}}